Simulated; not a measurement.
{"material": "amorphous SiO₂/largely crystalline HfO₂ with an oxide layer of Th, at 10.9×10¹⁴ cations/cm²", "family": "thinner and thicker dipole layers between amorphous silica and largely crystalline hafnia", "design": {"dopant": "Th", "codopant": null, "share": 50, "cations": 12}, "added_cations_1e14_per_cm2": {"Th": 10.88}, "method": "Learned potentials made this structure. NEP89 quenched the two films, and PET-MAD relaxed them, and then, with every mass set to 25 u, melted the middle of the stack at 5000 K, held it at 3200 K for 4.5 ps, cooled it to 1400 K in 9 ps and then to 100 K, and relaxed it. r²SCAN at 500 eV (PAW, Γ point, dipole correction) then relaxed it for up to 12 steps, towards 0.12 eV/Å. Atoms tagged 0 stayed where the potentials put them, and those tagged 2 moved as one body. The undoped stacks' and crystalline oxides' values were calculated beforehand in the DFT code, with the same PAW files. A threshold shift is the vacuum step of a blank, which is the same stack with a layer of HfO₂, less this stack's. The blank's layer has as many cations as this one. What HSE06 adds to the blank is taken from a blank with eight. No cell was tested for whether bonds still join the silica to the hafnia.", "check_against_measurements": "At this dose the method failed its check. With La, Al and Y, mean shifts from the blank were 0.37 V off, where predicting no shift gives 0.29, though the three came out in the measured order. From the stack with no layer, which wasn't the check's zero, they were 0.20 V off. The measured values were interpolated or scaled from other doses, and the other elements and quantities are unchecked at this one. No measured shift was compared for Th.", "limits": "There is no silicon channel, gate metal or fixed charge, and the layer was put at the interface by hand. The potentials have no explicit long-range electrostatics. PET-MAD's energies favour large dipoles more than r²SCAN's do, so it probably exaggerates differences between layers. The slab's free faces can set its gap. The melt's height is fixed by an assumed volume for each oxide, which the added thickness mostly repeats.", "note": "This is one small glass. Its step scatters from glass to glass by 0.6 to 1.2 V, depending on the layer, so only the mean of many is a prediction. A state's shares are as the DFT code divides it among the atoms, and another division would give other shares.", "zero_of_the_shifts": "The blank only adds HfO₂ to HfO₂, which should shift nothing, yet its vacuum step lies 0.41 ± 0.05 V from that of the stack with no layer, for an unknown cause. So the zero of these shifts is unsure by about that much, and those from the blank were mostly more negative than the measured ones.", "threshold_shift_of_all_cells_V": {"mean": -0.515, "standard_error": 0.069, "cells": 127, "mean_from_the_stack_with_no_layer": -0.105}, "r2SCAN": {"vacuum_step_hafnia_less_silica_eV": -0.503, "slab_gap_eV": 4.023, "highest_filled_state_shares": {"O": 0.96, "Si": 0.0, "Hf": 0.04, "Th": 0.0}, "lowest_empty_state_shares": {"O": 0.43, "Si": 0.06, "Hf": 0.0, "Th": 0.52}, "threshold_shift_V": -0.565, "largest_force_left_eV_per_angstrom": 0.117, "dopants": {"Th": {"effective_coordination_number": 5.55, "oxygen_bond_angstrom": 2.319, "share_of_its_oxygens_on_Si": 0.44, "share_of_its_oxygens_on_Hf": 0.44}}, "Si_O_Si_bridges": 38, "oxygens_on_one_Si": 20, "O_O_bonds": 0}, "structure_from_the_learned_potentials": {"cell_angstrom": [10.5, 10.5, 31.0], "elements": "O O Si O Si O Si O O O O Si O Si O O Si O O O O O O Si O O O O Si O O O Si Si Si O O Si O O Si O Si O O Si Si O O Si O Si Si O Si Si O O O O O O O O O O O Si O O Si Si Hf O O Hf O Hf Hf O O O O O O Hf O Hf O O O O O Hf Hf O Hf Hf O O Hf Hf O O Hf Hf Hf O O Hf O Hf O O O O O O Hf Hf O O O Hf O Hf O O O O O O O O O O O O Hf O O O Hf Hf O Th O Th Th O Th Th Th O O O O O Th O O O Th O Th O O O O O O O Th O Th O O O O Th", "tags": "111000110001001010101111110011110111101001001100010100001011100110110101222222112212222211212222122111211211212111222212121211211121111121121121111111111111111111111111111111111111", "positions_angstrom": [[8.507, 4.479, 10.156], [3.612, 5.72, 9.688], [8.745, 9.268, 10.598], [10.055, 2.446, 8.809], [4.059, 4.326, 5.859], [10.076, 6.903, 7.651], [3.9, 3.786, 13.123], [1.648, 4.634, 17.482], [9.13, 8.247, 5.773], [6.52, 6.773, 7.614], [8.006, 0.011, 5.705], [7.188, 0.04, 12.688], [5.602, 4.932, 5.794], [1.937, 6.441, 5.552], [1.35, 7.428, 9.593], [5.473, 0.71, 6.442], [4.896, 6.61, 10.275], [7.048, 4.171, 7.846], [6.371, 9.594, 13.723], [9.766, 10.467, 7.558], [9.027, 0.315, 9.996], [5.432, 7.952, 9.532], [3.948, 0.386, 10.282], [3.245, 1.477, 9.355], [6.355, 2.989, 10.327], [2.056, 9.78, 18.443], [3.003, 5.303, 5.014], [2.064, 6.485, 7.177], [0.963, 5.586, 16.341], [9.468, 8.932, 17.581], [0.008, 3.15, 11.241], [2.843, 4.822, 12.507], [3.913, 1.186, 6.286], [9.442, 9.293, 15.968], [7.015, 4.288, 9.547], [0.573, 6.869, 17.302], [4.263, 7.248, 11.599], [9.46, 9.825, 6.068], [6.142, 5.562, 10.104], [7.665, 1.368, 7.899], [1.809, 9.397, 5.809], [8.189, 8.105, 9.559], [6.841, 5.403, 6.791], [6.835, 9.361, 7.818], [6.11, 1.194, 12.21], [0.728, 2.907, 9.786], [6.793, 7.977, 8.673], [0.389, 10.054, 5.284], [3.007, 0.001, 5.576], [5.58, 2.677, 11.727], [3.948, 2.685, 5.567], [3.15, 4.38, 8.878], [1.074, 7.456, 8.012], [0.328, 6.162, 5.246], [9.141, 1.09, 8.574], [9.542, 6.713, 6.124], [6.37, 8.325, 16.131], [3.537, 4.511, 7.34], [7.366, 9.51, 11.458], [0.05, 2.1, 14.299], [1.547, 4.207, 9.248], [3.166, 1.264, 7.731], [1.465, 8.93, 7.372], [8.448, 0.804, 13.254], [2.084, 0.215, 13.157], [2.218, 7.992, 5.047], [2.249, 6.174, 15.482], [9.415, 4.447, 11.534], [8.254, 5.712, 6.011], [10.333, 5.742, 11.719], [6.946, 0.243, 6.948], [3.206, 7.329, 14.811], [9.806, 8.858, 25.549], [2.803, 2.36, 23.98], [8.052, 4.764, 25.976], [8.055, 0.95, 24.461], [9.801, 2.363, 23.977], [4.554, 0.95, 24.464], [4.75, 4.789, 19.675], [8.538, 3.65, 21.222], [2.803, 7.608, 23.964], [1.055, 10.002, 25.981], [6.232, 9.206, 21.167], [8.058, 10.007, 25.982], [9.805, 5.081, 24.161], [6.305, 8.859, 25.553], [6.303, 10.335, 24.172], [1.056, 6.196, 24.444], [2.955, 3.804, 20.471], [0.639, 3.508, 22.007], [4.551, 10.006, 25.987], [8.569, 0.23, 16.089], [9.81, 7.609, 23.961], [2.805, 3.614, 25.562], [6.304, 3.617, 25.557], [8.052, 2.321, 25.933], [1.414, 9.985, 20.36], [9.803, 3.615, 25.56], [9.806, 10.335, 24.165], [4.584, 6.646, 22.341], [7.742, 10.287, 20.273], [8.443, 4.106, 18.998], [4.556, 2.319, 25.937], [5.562, 4.024, 21.304], [6.46, 7.33, 21.803], [1.055, 0.949, 24.459], [9.82, 2.0, 21.338], [6.082, 6.378, 20.121], [1.054, 7.56, 25.92], [9.898, 5.144, 21.864], [1.055, 4.758, 25.977], [2.562, 2.428, 21.846], [6.817, 10.03, 18.442], [6.161, 1.232, 20.291], [6.305, 5.082, 24.156], [8.057, 7.566, 25.915], [6.3, 2.361, 23.977], [2.806, 5.079, 24.163], [2.742, 7.232, 21.715], [8.055, 6.199, 24.442], [4.583, 8.486, 18.741], [4.556, 4.763, 25.978], [8.137, 6.259, 22.322], [2.804, 8.857, 25.552], [1.078, 0.947, 22.145], [9.819, 7.322, 18.932], [1.05, 2.316, 25.934], [6.657, 2.414, 15.762], [1.071, 6.26, 22.323], [9.951, 5.487, 19.928], [6.306, 7.612, 23.963], [9.136, 3.179, 17.337], [4.445, 1.543, 22.295], [3.27, 6.304, 20.016], [1.01, 7.944, 20.015], [4.726, 6.0, 17.714], [4.558, 7.565, 25.915], [3.015, 9.157, 21.247], [6.29, 2.372, 21.882], [2.804, 10.333, 24.168], [3.2, 8.494, 15.984], [8.45, 1.771, 19.495], [4.555, 6.198, 24.442], [2.107, 3.108, 18.659], [8.075, 1.049, 22.155], [6.6, 7.548, 18.25], [9.934, 10.484, 20.235], [6.917, 7.178, 14.35], [4.014, 10.104, 12.461], [10.319, 4.99, 15.423], [2.765, 7.439, 18.113], [1.859, 6.633, 11.614], [5.27, 4.158, 16.351], [3.829, 3.024, 9.459], [1.498, 1.767, 17.255], [2.61, 1.264, 20.091], [8.388, 6.065, 18.112], [4.356, 0.581, 17.245], [9.881, 1.092, 17.932], [0.407, 9.856, 15.541], [3.96, 2.385, 12.135], [4.695, 6.71, 14.597], [6.193, 0.182, 16.037], [4.076, 3.382, 18.202], [2.465, 0.226, 15.867], [1.708, 1.629, 9.989], [6.536, 4.14, 18.594], [0.319, 2.582, 19.564], [8.573, 4.061, 12.831], [9.994, 9.128, 11.596], [7.117, 5.253, 15.368], [5.542, 4.018, 12.687], [0.087, 0.851, 12.587], [2.606, 7.987, 13.44], [8.81, 3.386, 14.989], [8.813, 8.202, 14.969], [8.309, 8.239, 19.972], [3.823, 3.542, 14.699], [4.303, 0.33, 14.53], [4.525, 0.026, 19.495]]}, "structure_after_r2SCAN": {"cell_angstrom": [10.5, 10.5, 31.0], "elements": "O O Si O Si O Si O O O O Si O Si O O Si O O O O O O Si O O O O Si O O O Si Si Si O O Si O O Si O Si O O Si Si O O Si O Si Si O Si Si O O O O O O O O O O O Si O O Si Si Hf O O Hf O Hf Hf O O O O O O Hf O Hf O O O O O Hf Hf O Hf Hf O O Hf Hf O O Hf Hf Hf O O Hf O Hf O O O O O O Hf Hf O O O Hf O Hf O O O O O O O O O O O O Hf O O O Hf Hf O Th O Th Th O Th Th Th O O O O O Th O O O Th O Th O O O O O O O Th O Th O O O O Th", "tags": "111000110001001010101111110011110111101001001100010100001011100110110101222222112212222211212222122111211211212111222212121211211121111121121121111111111111111111111111111111111111", "positions_angstrom": [[8.518, 4.417, 10.05], [3.631, 5.708, 9.673], [8.742, 9.225, 10.539], [10.055, 2.446, 8.809], [4.059, 4.326, 5.859], [10.076, 6.903, 7.651], [3.691, 3.593, 12.979], [1.286, 4.479, 17.285], [9.13, 8.247, 5.773], [6.52, 6.773, 7.614], [8.006, 0.011, 5.705], [7.018, -0.078, 12.56], [5.602, 4.932, 5.794], [1.937, 6.441, 5.552], [1.361, 7.461, 9.578], [5.473, 0.71, 6.442], [4.922, 6.564, 10.297], [7.048, 4.171, 7.846], [6.095, 9.468, 13.488], [9.766, 10.467, 7.558], [9.018, 0.299, 9.986], [5.441, 7.913, 9.546], [3.927, 0.287, 10.171], [3.232, 1.45, 9.344], [6.327, 2.939, 10.282], [1.674, 9.599, 18.245], [3.003, 5.303, 5.014], [2.064, 6.485, 7.177], [0.618, 5.448, 16.159], [9.072, 8.718, 17.358], [-0.022, 3.106, 11.227], [2.669, 4.612, 12.294], [3.913, 1.186, 6.286], [9.125, 9.112, 15.757], [7.002, 4.242, 9.53], [0.229, 6.718, 17.128], [4.356, 7.133, 11.675], [9.46, 9.825, 6.068], [6.167, 5.521, 10.127], [7.665, 1.368, 7.899], [1.809, 9.397, 5.809], [8.223, 8.061, 9.491], [6.841, 5.403, 6.791], [6.835, 9.361, 7.818], [5.978, 1.085, 12.05], [0.731, 2.887, 9.792], [6.793, 7.977, 8.673], [0.389, 10.054, 5.284], [3.007, 0.001, 5.576], [5.465, 2.576, 11.618], [3.948, 2.685, 5.567], [3.158, 4.361, 8.883], [1.074, 7.456, 8.012], [0.328, 6.162, 5.246], [9.141, 1.09, 8.574], [9.542, 6.713, 6.124], [6.052, 8.212, 15.894], [3.537, 4.511, 7.34], [7.336, 9.43, 11.339], [-0.201, 1.995, 14.274], [1.553, 4.193, 9.251], [3.166, 1.264, 7.731], [1.465, 8.93, 7.372], [8.23, 0.699, 13.197], [1.89, 0.099, 13.086], [2.218, 7.992, 5.047], [1.915, 6.038, 15.315], [9.352, 4.373, 11.464], [8.254, 5.712, 6.011], [10.247, 5.678, 11.651], [6.946, 0.243, 6.948], [2.957, 7.151, 14.71], [9.428, 8.705, 25.309], [2.424, 2.208, 23.74], [7.673, 4.612, 25.736], [7.677, 0.797, 24.22], [9.423, 2.21, 23.737], [4.175, 0.797, 24.224], [4.383, 4.642, 19.469], [8.162, 3.485, 20.989], [2.425, 7.455, 23.724], [0.676, 9.849, 25.741], [5.868, 9.067, 20.96], [7.679, 9.854, 25.741], [9.427, 4.928, 23.921], [5.927, 8.706, 25.313], [5.925, 10.182, 23.931], [0.678, 6.043, 24.204], [2.602, 3.637, 20.261], [0.273, 3.339, 21.787], [4.173, 9.853, 25.746], [8.252, 0.05, 15.884], [9.431, 7.456, 23.721], [2.427, 3.461, 25.322], [5.926, 3.464, 25.317], [7.674, 2.168, 25.693], [1.028, 9.805, 20.154], [9.425, 3.462, 25.319], [9.428, 10.182, 23.925], [4.213, 6.489, 22.112], [7.397, 10.126, 20.052], [8.081, 3.958, 18.789], [4.178, 2.166, 25.697], [5.207, 3.865, 21.081], [6.094, 7.181, 21.569], [0.676, 0.796, 24.219], [9.46, 1.835, 21.109], [5.709, 6.228, 19.903], [0.676, 7.407, 25.679], [9.526, 4.972, 21.641], [0.677, 4.606, 25.737], [2.181, 2.262, 21.618], [6.479, 9.866, 18.228], [5.836, 1.106, 20.044], [5.926, 4.929, 23.916], [7.679, 7.413, 25.675], [5.922, 2.208, 23.736], [2.428, 4.926, 23.923], [2.363, 7.073, 21.497], [7.677, 6.046, 24.202], [4.231, 8.357, 18.558], [4.178, 4.61, 25.737], [7.759, 6.09, 22.088], [2.426, 8.704, 25.311], [0.699, 0.774, 21.921], [9.451, 7.155, 18.744], [0.672, 2.163, 25.694], [6.342, 2.315, 15.58], [0.693, 6.091, 22.096], [9.599, 5.313, 19.711], [5.928, 7.459, 23.723], [8.802, 3.046, 17.136], [4.081, 1.368, 22.034], [2.896, 6.133, 19.816], [0.631, 7.774, 19.845], [4.371, 5.882, 17.523], [4.18, 7.412, 25.675], [2.646, 8.996, 21.036], [5.941, 2.219, 21.648], [2.426, 10.18, 23.928], [2.953, 8.336, 15.839], [8.12, 1.608, 19.264], [4.177, 6.045, 24.202], [1.763, 2.954, 18.45], [7.712, 0.886, 21.93], [6.234, 7.395, 18.028], [9.562, 10.305, 20.013], [6.573, 7.04, 14.138], [3.852, 10.027, 12.363], [9.986, 4.888, 15.219], [2.407, 7.3, 17.942], [1.79, 6.505, 11.541], [4.944, 4.067, 16.162], [3.835, 3.0, 9.45], [1.156, 1.6, 17.069], [2.233, 1.093, 19.869], [8.022, 5.922, 17.924], [4.018, 0.448, 17.12], [9.55, 0.948, 17.701], [0.109, 9.686, 15.399], [3.838, 2.217, 11.991], [4.388, 6.4, 14.553], [5.903, 0.086, 15.916], [3.717, 3.261, 17.977], [2.191, 0.096, 15.723], [1.702, 1.607, 9.964], [6.181, 3.988, 18.365], [-0.023, 2.414, 19.357], [8.386, 3.963, 12.653], [9.974, 9.069, 11.535], [6.828, 5.121, 15.187], [5.342, 3.887, 12.611], [-0.104, 0.773, 12.57], [2.438, 7.83, 13.319], [8.466, 3.292, 14.834], [8.508, 8.061, 14.707], [7.928, 8.065, 19.767], [3.501, 3.304, 14.527], [4.084, 0.21, 14.424], [4.162, -0.121, 19.386]]}, "run_times": ["melt and quench of 2 cells with the learned potential PET-MAD, 64 runs (180 atoms): 2,198 to 5,347 s each on 4 vCPUs (AMD EPYC, Intel Xeon).", "r²SCAN relaxation, 127 runs (180 atoms): 214 to 1,680 s each on 16 vCPUs (AMD EPYC, Intel Xeon).", "HSE06 single point, 4 runs (180 atoms): 546 to 1,137 s each on 16 vCPUs (AMD EPYC, Intel Xeon)."]}